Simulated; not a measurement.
{"material": "amorphous Dy₀.₆In₀.₄O₁.₅ on 4H-SiC", "family": "amorphous insulators on GaN and silicon carbide", "design": {"channel": "4H-SiC", "host": "Dy", "guest": "In", "share": 0.4, "nitrogen": 0}, "what": "band alignment of amorphous Dy₀.₆In₀.₄O₁.₅ on 4H-SiC(0001)", "method": "The line-up is the mean of 10 stacks in r²SCAN, and the insulator's edges are the median of 6 vibrating cells in dielectric-dependent PBE0. All were quenched with the learned potential PET-MAD. The channel's edges are HSE06's, with spin–orbit coupling. The code is our DFT code, but for the channel's lattice and spin–orbit shift and the permittivity, which are VASP's. The interfaces are abrupt, with no interlayer. A stack has a gap if r²SCAN gives it over 0.3 eV at its one k-point. The others are averaged in, and the barriers are unsound if they are the majority. The optical permittivity is from r²SCAN in VASP.", "check_against_measurements": {"summary": "Barriers for holes were compared with 18 photoemission values from three groups, mostly of simple oxides on GaN. A change of insulator within one group's values was 0.63 eV off, against 1.03 eV for predicting no change, but among the metal oxides alone it was hardly better than predicting no change. Barriers for electrons failed the same check (1.6 eV off, no better than no change), and oxynitrides, the interface's own dipole and the other properties are unchecked.", "properties": {"barrier for holes": {"bar": "missed, with an error in a change of 0.63 eV, where 0.5 was allowed and predicting no change gives 1.03", "least_change_taken_as_resolved": "0.65 eV"}}, "failed": {"barrier for electrons": "an error in a change of 1.63 eV, against a bar of 0.50 and 1.60 for predicting no change"}}, "known_limit": "Against 12 measured cases on GaN and SiC, ten of this method's conduction edges were within about 0.8 eV, as often high as low. MgO's was about 3 eV too low, and that of an oxide of Al and Ti 1.5 eV too high. So a change in the barrier for electrons between insulators was no better than predicting none. Where our DFT code holds a lanthanide's 4f shell in the core, it uses pslibrary's PAW files with an added f projector. That projector was set by agreement with VASP, so a repeat in VASP isn't wholly independent.", "caveats": ["The learned potential treated Dy as Y. DFT has Dy with its 4f shell in the core, so the edges leave out any 4f levels.", "By our own rule, a cell is partly crystallised if its cations' strongest Bragg peak is over half a perfect crystal's. Glassy ones have 0.15 to 0.4 of it, and some lie between.", "The hybrid's gaps of these glasses can miss those of real films by about 2 eV either way. Silica's is 9.9 eV against a measured 8.9 (Afanas'ev and Stesmans, 2000), and MgO's barriers on GaN are 2.3 eV for holes and 0.1 for electrons, against a measured 1.2 and 2.8 (Supardan and colleagues, 2019)."], "percent_of_stacks_with_a_gap": 50.0, "channel_gap_ev": 3.137, "values": {"electron_barrier_ev": -1.021, "hole_barrier_ev": 1.953, "insulator_gap_ev": 4.069, "density_g_cm3": 7.647, "optical_permittivity": 3.996}, "standard_errors_of_sampling": {"electron_barrier_ev": 0.112, "hole_barrier_ev": 0.111, "insulator_gap_ev": 0.072, "density_g_cm3": 0.042, "optical_permittivity": 0.03}, "partly_crystallised_but_counted_with_the_rest": {"stacks": "3 of 10", "cells_of_the_glass": "0 of 6"}, "definitions": "The barrier for holes is the channel's valence edge less the insulator's, and that for electrons is the insulator's conduction edge less the channel's. By our own rule, the glass's valence edge passes over one filled level for every 20 anions, which in oxides usually puts it 0.2 to 0.7 eV under the highest, and with nitrogen can put it further. Its conduction edge passes over up to as many empty levels that are spread over fewer than ten atoms.", "run_times": ["r²SCAN and HSE06 on the channel's crystal in our DFT code (8 atoms): 8 s on 16 vCPUs (Intel Xeon).", "melt, quench and vibrations of the glass with PET-MAD, 6 runs (105 atoms): 1,919 to 2,367 s each on 4 vCPUs (AMD EPYC).", "r²SCAN relaxation of the glass in our DFT code, 6 runs (105 atoms): 134 to 602 s each on 16 vCPUs (AMD EPYC, Intel Xeon).", "levels of the glass in our DFT code, once with HSE06 and twice with dielectric-dependent PBE0, 6 runs (105 atoms): 254 to 641 s each on 16 vCPUs (AMD EPYC, Intel Xeon).", "melt and quench of the insulator on the channel with PET-MAD, 10 runs (280 atoms): 1,009 to 1,487 s each on 16 vCPUs (AMD EPYC).", "r²SCAN relaxation of the stack in our DFT code, 10 runs (376 atoms): 245 to 602 s each on 16 vCPUs (AMD EPYC, Intel Xeon)."]}